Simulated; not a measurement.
{"formula": "Dy(SeO3)Cl", "space_group": "Pnma", "property": "band gap", "method": {"name": "HSE06, without phonons or spin–orbit coupling", "program": "our DFT code"}, "notes": ["HSE06's band edges were sought on its k-mesh, at points where the ground state's bands lie at or near their edges, and where its own levels pointed to a narrower gap. So a place that symmetry doesn't fix is usually taken from those bands, and is only rough.", "Real 4f levels can lie within the gap, and absorb light below it.", "Coordinates of k are in the reciprocal axes of the conventional cell.", "The remaining notes are on the crystal's structure and ground state.", "Dy is calculated as trivalent, with its 4f electrons held in the core, so their moment and levels are left out. Its PAW file is pslibrary's, regenerated with an added f projector that was set by agreement with VASP."], "structure": {"cell": {"a": 7.286, "b": 6.938, "c": 8.79}, "sites": [["Dy", "4c", 0.1035, 0.25, 0.0385], ["Se", "4c", 0.2113, 0.25, 0.6323], ["Cl", "4c", 0.436, 0.25, 0.1846], ["O", "4c", 0.2504, 0.25, 0.8198], ["O", "8d", 0.1407, 0.573, 0.0691]], "relaxed_in": "r²SCAN", "starting_structure": "a calculated one from the Materials Project"}, "values": {"band_gap_eV": 6.03, "gap_type": "indirect", "valence_top_at": "zone-boundary point k = (0.5, 0, 0)", "conduction_bottom_at": "near k = (0, 0.27, 0.25)", "least_direct_gap_eV": 6.11, "least_direct_gap_at": "near k = (0.38, 0.25, 0.08)"}, "ground_state": {"method": "r²SCAN", "program": "our DFT code", "energy_above_hull_meV_per_atom": 0, "band_gap_eV": 5.0, "magnetic_order_without_4f_moments": "none"}, "notes_on_the_results": {"on_the_method": {"known_error": "In our tests on 19 crystals other than halides to which it gave over 6 eV, HSE06 missed the measured gap, mostly an edge of absorption, by 0.65 eV on average, and was usually too narrow."}}, "run_times": {"this_property": ["Our DFT code, HSE06 single point with band energies (24 atoms, 3×3×3 k-mesh, bands at 9 k-points): 5.9 min on 16 vCPUs (AMD EPYC)."]}}